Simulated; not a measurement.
{"material": "amorphous Al₀.₇Ta₀.₃O₁.₈ on Si", "family": "amorphous insulators on silicon, germanium and other cubic channels", "design": {"channel": "Si", "host": "Al", "guest": "Ta", "share": 0.3, "nitrogen": 0}, "what": "one periodic stack of amorphous Al₀.₇Ta₀.₃O₁.₈ and Si(001), with two interfaces", "formula": "Al31Ta13O95Si88", "method": "A stack is periodic, with two abrupt interfaces on Si(001), and has no native oxide, interlayer, hydrogen or fixed charge. The insulator has just enough extra anions to take the electrons of the faces' cut bonds. The insulator was melted and quenched between the faces by the learned potential PET-MAD, with every mass set to 25 u, under restraints that keep the channel whole, its back bonds free of anions, the anions apart and the film unpolarised. Then r²SCAN relaxed it for up to about eight steps at one k-point, with the channel's inner planes held, and lined up the two sides by the potentials at their atoms. The insulator's edges are medians over 6 cells of the glass alone, which PET-MAD quenched and r²SCAN relaxed. They are from PBE0 with 1/ε∞ of exact exchange, in one snapshot of PET-MAD's zero-point and 300 K vibrations. The channel's edges are HSE06's at r²SCAN's lattice, with the valence edge raised as spin–orbit coupling raises r²SCAN's. The code is our DFT code, but for the channel's lattice and spin–orbit shift and the glass's ε∞, which are VASP's.", "check_against_measurements": {"summary": "This method failed its check, against internal photoemission from one group on 12 channels and photoemission from seven groups on silicon. Between channels, a change in the insulator's conduction edge over the channel's valence edge was 0.68 eV off (root mean square), where 0.5 was allowed and predicting no change gives 0.70. A change of insulator was 0.69 eV off for electrons, against 0.64, and 0.87 for holes, against 0.92. Without silica, both were about twice as far off as predicting no change. Against internal photoemission, the conduction edges of insulators other than silica lay 0.5 eV too low on silicon, on average, and 0.5 eV too high on germanium. Barriers for holes were 0.7 eV too high on average, and Al₂O₃'s and HfO₂'s on silicon 0.9 to 2.3 eV too high. Nine of the alloy channels weren't compared, SiGe among them. The channel's gap, which the barrier for electrons subtracts, is unchecked, as are the density, the permittivity and the bonds.", "properties": {}}, "caveats": ["The potential feels no long-range field, and it sets where the ions near the interface end up, and so the interface's dipole. Melting eight pairs again in r²SCAN moved their mean barriers by up to 0.7 eV, and the standard errors leave that out.", "A stack has a gap if r²SCAN gives it over 0.3 eV at its one k-point. The others are averaged in, and the mean is unsound if they are the majority.", "By our own rule, a cell is partly crystallised if its cations' strongest Bragg peak is over half a perfect crystal's. Glassy ones have 0.15 to 0.4 of it, and some lie between.", "The hybrid's gaps of these glasses can miss those of real films by about 2 eV either way. Silica's is 9.9 eV against a measured 8.9 (Afanas'ev and Stesmans, 2000)."], "why_null": "On silicon, melts by this potential put the conduction edges of Al₂O₃, AlN and ZrO₂ 0.9 to 1.7 eV below those from internal photoemission, so such melts' barriers are left null where the cations are mostly Al or mostly Zr.", "against_photoemission": "This very pair wasn't compared. In the check's Al₂O₃ on Si, the insulator's conduction edge over the channel's valence edge is 1.37 eV below the median of 4 series of measurements (whose values span 0.6 eV), and the barrier for holes is 1.87 eV above the median of 6 series of measurements (whose values span 1.0 eV). This design may miss by another amount.", "this_stack": {"electron_barrier_ev": null, "hole_barrier_ev": null, "r2scan_gap_at_one_k_point_ev": 0.329}, "mean_of_all_stacks": {"electron_barrier_ev": null, "hole_barrier_ev": null, "percent_with_a_gap": 90.0}, "partly_crystallised": false, "strongest_bragg_peak_of_the_cations": 0.296, "mean_atom_of_the_channel_faces": {"bonds_to_insulator_anions": 2.0, "bonds_to_insulator_cations": 0.0, "bonds_along_the_face": 0.0, "share_with_under_four_bonds": 0.0}, "largest_force_left_ev_angstrom": 0.106, "quench_ps": 14.4, "structure_from_learned_potential": {"lattice_angstrom": [[10.88, 0.0, 0.0], [0.0, 10.88, 0.0], [0.0, 0.0, 32.19]], "sites_fractional": [["Si", 0.0274, 0.0318, 0.4167], ["Si", 0.2346, 0.2321, 0.4202], ["Si", 0.0334, 0.5216, 0.4242], ["Si", 0.2408, 0.7345, 0.4243], ["Si", 0.5055, 0.0368, 0.4236], ["Si", 0.7266, 0.2365, 0.42], ["Si", 0.5044, 0.539, 0.4302], ["Si", 0.7247, 0.7303, 0.4229], ["Si", 0.1294, 0.3788, 0.3801], ["Si", 0.3723, 0.1293, 0.3762], ["Si", 0.1327, 0.8776, 0.3813], ["Si", 0.3767, 0.6309, 0.3797], ["Si", 0.613, 0.3864, 0.3851], ["Si", 0.8745, 0.1332, 0.3787], ["Si", 0.6161, 0.8797, 0.384], ["Si", 0.8757, 0.6225, 0.384], ["Si", 0.0025, 0.2558, 0.3376], ["Si", 0.2515, 0.9988, 0.3367], ["Si", 0.9995, 0.751, 0.3401], ["Si", 0.2544, 0.5018, 0.3379], ["Si", 0.5017, 0.2573, 0.3383], ["Si", 0.7483, 0.9986, 0.3395], ["Si", 0.5013, 0.7545, 0.3383], ["Si", 0.7483, 0.4999, 0.3406], ["Si", 0.125, 0.125, 0.2957], ["Si", 0.375, 0.375, 0.2957], ["Si", 0.125, 0.625, 0.2957], ["Si", 0.375, 0.875, 0.2957], ["Si", 0.625, 0.125, 0.2957], ["Si", 0.875, 0.375, 0.2957], ["Si", 0.625, 0.625, 0.2957], ["Si", 0.875, 0.875, 0.2957], ["Si", 0.0, 0.0, 0.2535], ["Si", 0.25, 0.25, 0.2535], ["Si", 0.0, 0.5, 0.2535], ["Si", 0.25, 0.75, 0.2535], ["Si", 0.5, 0.0, 0.2535], ["Si", 0.75, 0.25, 0.2535], ["Si", 0.5, 0.5, 0.2535], ["Si", 0.75, 0.75, 0.2535], ["Si", 0.125, 0.375, 0.2112], ["Si", 0.375, 0.125, 0.2112], ["Si", 0.125, 0.875, 0.2112], ["Si", 0.375, 0.625, 0.2112], ["Si", 0.625, 0.375, 0.2112], ["Si", 0.875, 0.125, 0.2112], ["Si", 0.625, 0.875, 0.2112], ["Si", 0.875, 0.625, 0.2112], ["Si", 0.0, 0.25, 0.169], ["Si", 0.25, 0.0, 0.169], ["Si", 0.0, 0.75, 0.169], ["Si", 0.25, 0.5, 0.169], ["Si", 0.5, 0.25, 0.169], ["Si", 0.75, 0.0, 0.169], ["Si", 0.5, 0.75, 0.169], ["Si", 0.75, 0.5, 0.169], ["Si", 0.125, 0.125, 0.1267], ["Si", 0.375, 0.375, 0.1267], ["Si", 0.125, 0.625, 0.1267], ["Si", 0.375, 0.875, 0.1267], ["Si", 0.625, 0.125, 0.1267], ["Si", 0.875, 0.375, 0.1267], ["Si", 0.625, 0.625, 0.1267], ["Si", 0.875, 0.875, 0.1267], ["Si", 0.0018, 0.0004, 0.0817], ["Si", 0.2524, 0.2452, 0.0818], ["Si", 0.0104, 0.4895, 0.0869], ["Si", 0.2502, 0.7506, 0.0839], ["Si", 0.5036, 0.9941, 0.0837], ["Si", 0.7547, 0.2463, 0.0856], ["Si", 0.502, 0.4983, 0.0834], ["Si", 0.7499, 0.7485, 0.0832], ["Si", 0.1261, 0.3713, 0.039], ["Si", 0.3812, 0.1162, 0.0404], ["Si", 0.1278, 0.8728, 0.0391], ["Si", 0.3731, 0.6221, 0.0415], ["Si", 0.6295, 0.367, 0.0439], ["Si", 0.8789, 0.1323, 0.0396], ["Si", 0.6235, 0.8692, 0.0377], ["Si", 0.8851, 0.6144, 0.0486], ["Si", 0.9786, 0.2796, 0.9925], ["Si", 0.2731, 0.9782, 0.9959], ["Si", 0.0198, 0.7134, 0.0036], ["Si", 0.2329, 0.5173, 0.9978], ["Si", 0.5258, 0.2274, 0.9997], ["Si", 0.7324, 0.0243, 0.0004], ["Si", 0.4699, 0.7595, 0.9956], ["Si", 0.7738, 0.4812, 0.0065], ["O", 0.6366, 0.8193, 0.7438], ["O", 0.5045, 0.6467, 0.7902], ["Al", 0.8488, 0.8417, 0.9358], ["O", 0.582, 0.3898, 0.718], ["Ta", 0.6824, 0.2153, 0.5164], ["Al", 0.778, 0.1172, 0.6884], ["O", 0.7674, 0.3207, 0.5558], ["O", 0.1281, 0.6208, 0.9867], ["O", 0.7763, 0.7917, 0.4676], ["O", 0.9174, 0.4996, 0.6256], ["Al", 0.2709, 0.0473, 0.5793], ["Al", 0.5246, 0.5171, 0.75], ["Al", 0.9727, 0.7553, 0.5699], ["O", 0.222, 0.0145, 0.7691], ["O", 0.3632, 0.6837, 0.8648], ["Al", 0.8763, 0.5967, 0.7365], ["O", 0.2211, 0.0551, 0.9576], ["Ta", 0.7731, 0.0986, 0.83], ["Ta", 0.7637, 0.2147, 0.604], ["Al", 0.7537, 0.8844, 0.6226], ["O", 0.9426, 0.8717, 0.8935], ["Ta", 0.7944, 0.4488, 0.8553], ["O", 0.4754, 0.2921, 0.9588], ["Al", 0.9692, 0.8644, 0.7892], ["Al", 0.3542, 0.6959, 0.677], ["Al", 0.8957, 0.8636, 0.6991], ["O", 0.7989, 0.9722, 0.9597], ["Ta", 0.47, 0.7948, 0.5961], ["O", 0.2268, 0.5721, 0.7948], ["O", 0.2253, 0.5836, 0.5369], ["O", 0.9278, 0.1911, 0.6931], ["O", 0.2413, 0.5685, 0.6967], ["O", 0.7704, 0.0511, 0.6361], ["Al", 0.2482, 0.2097, 0.713], ["O", 0.1262, 0.6385, 0.4287], ["O", 0.1726, 0.4878, 0.6219], ["O", 0.9211, 0.6886, 0.6931], ["O", 0.3673, 0.9281, 0.5914], ["Al", 0.0722, 0.5253, 0.5182], ["O", 0.7781, 0.2768, 0.8438], ["O", 0.22, 0.8239, 0.9081], ["O", 0.8626, 0.4373, 0.7133], ["O", 0.9802, 0.6422, 0.5348], ["Al", 0.713, 0.4339, 0.6872], ["O", 0.7173, 0.3016, 0.6521], ["O", 0.2045, 0.3482, 0.8228], ["Ta", 0.0774, 0.45, 0.8051], ["Ta", 0.3778, 0.3297, 0.8338], ["Al", 0.2242, 0.4143, 0.6718], ["O", 0.9343, 0.7445, 0.9648], ["O", 0.9879, 0.9398, 0.6588], ["O", 0.1277, 0.2777, 0.6444], ["O", 0.4204, 0.1631, 0.8275], ["O", 0.498, 0.7818, 0.658], ["Ta", 0.8496, 0.9212, 0.4961], ["Al", 0.645, 0.6343, 0.9325], ["O", 0.0221, 0.878, 0.7378], ["Al", 0.37, 0.3605, 0.9266], ["O", 0.8567, 0.7557, 0.6077], ["Ta", 0.6826, 0.7183, 0.7887], ["O", 0.8709, 0.3854, 0.9824], ["O", 0.8998, 0.9997, 0.8109], ["O", 0.1414, 0.3403, 0.7185], ["O", 0.1684, 0.0782, 0.6958], ["Al", 0.2155, 0.6218, 0.5917], ["O", 0.9277, 0.896, 0.5463], ["O", 0.6598, 0.0718, 0.7894], ["O", 0.4751, 0.6223, 0.7098], ["O", 0.6588, 0.8145, 0.834], ["O", 0.6296, 0.856, 0.5899], ["Ta", 0.1002, 0.9004, 0.877], ["O", 0.7411, 0.0483, 0.5019], ["O", 0.7116, 0.7739, 0.915], ["O", 0.0923, 0.8311, 0.823], ["O", 0.4437, 0.71, 0.5464], ["O", 0.4507, 0.4126, 0.7887], ["O", 0.6206, 0.1393, 0.7071], ["O", 0.4329, 0.5336, 0.4741], ["O", 0.7964, 0.9878, 0.7211], ["O", 0.9811, 0.3321, 0.7796], ["Al", 0.3832, 0.1694, 0.4954], ["O", 0.7341, 0.5439, 0.8145], ["O", 0.7112, 0.0236, 0.8754], ["Al", 0.9761, 0.3197, 0.7237], ["O", 0.6952, 0.5732, 0.9776], ["O", 0.0247, 0.4693, 0.4705], ["O", 0.2715, 0.2631, 0.8995], ["O", 0.3538, 0.307, 0.6812], ["O", 0.2931, 0.472, 0.9549], ["O", 0.6272, 0.1232, 0.9859], ["O", 0.9411, 0.2141, 0.6081], ["Al", 0.055, 0.1185, 0.6549], ["O", 0.6975, 0.5773, 0.6606], ["Ta", 0.3495, 0.7123, 0.8094], ["O", 0.9699, 0.9745, 0.4607], ["O", 0.8598, 0.7375, 0.7779], ["Ta", 0.3804, 0.0371, 0.7859], ["O", 0.3437, 0.6672, 0.6207], ["O", 0.2979, 0.7522, 0.4702], ["O", 0.0574, 0.3955, 0.5518], ["Ta", 0.0275, 0.3808, 0.6067], ["O", 0.5228, 0.2505, 0.5081], ["O", 0.4386, 0.0373, 0.4684], ["Al", 0.6367, 0.9916, 0.7399], ["O", 0.1168, 0.0687, 0.8795], ["O", 0.7429, 0.8138, 0.6717], ["O", 0.3665, 0.8627, 0.9782], ["O", 0.2506, 0.7679, 0.7535], ["O", 0.4813, 0.8984, 0.8968], ["O", 0.3809, 0.8803, 0.8153], ["O", 0.4741, 0.9769, 0.7436], ["Al", 0.1814, 0.9142, 0.7261], ["Al", 0.1291, 0.8792, 0.6373], ["Al", 0.3559, 0.6425, 0.5056], ["Al", 0.6291, 0.8837, 0.8833], ["O", 0.1495, 0.0305, 0.6134], ["O", 0.7066, 0.5163, 0.8979], ["O", 0.0407, 0.235, 0.9495], ["O", 0.6264, 0.1268, 0.4287], ["O", 0.6534, 0.1274, 0.5707], ["O", 0.9688, 0.4852, 0.85], ["O", 0.6983, 0.5941, 0.7389], ["O", 0.6244, 0.6289, 0.4379], ["O", 0.1262, 0.1325, 0.433], ["O", 0.4909, 0.6942, 0.9468], ["Al", 0.6165, 0.7107, 0.6916], ["O", 0.2304, 0.8307, 0.6778], ["O", 0.306, 0.2687, 0.4618], ["O", 0.2988, 0.1381, 0.5395], ["O", 0.7654, 0.2763, 0.4677], ["O", 0.4468, 0.408, 0.8786], ["O", 0.0295, 0.5667, 0.7582], ["Al", 0.3795, 0.787, 0.9109], ["Al", 0.8442, 0.6381, 0.6459], ["Al", 0.1784, 0.6263, 0.7433], ["O", 0.1143, 0.7571, 0.5995], ["Al", 0.164, 0.1637, 0.9222], ["Al", 0.4946, 0.2526, 0.7117], ["O", 0.3779, 0.1921, 0.7461]]}, "structure_after_r2scan": {"lattice_angstrom": [[10.88, 0.0, 0.0], [0.0, 10.88, 0.0], [0.0, 0.0, 32.19]], "sites_fractional": [["Si", 0.0284, 0.0324, 0.4155], ["Si", 0.2335, 0.2336, 0.4206], ["Si", 0.0269, 0.5275, 0.4256], ["Si", 0.2398, 0.7336, 0.4243], ["Si", 0.5047, 0.037, 0.424], ["Si", 0.7247, 0.235, 0.4205], ["Si", 0.5047, 0.5363, 0.4283], ["Si", 0.719, 0.7301, 0.4198], ["Si", 0.1256, 0.3821, 0.3824], ["Si", 0.3726, 0.1319, 0.377], ["Si", 0.1339, 0.8778, 0.3812], ["Si", 0.3743, 0.6296, 0.3796], ["Si", 0.613, 0.3845, 0.3851], ["Si", 0.8727, 0.1328, 0.3792], ["Si", 0.6121, 0.8815, 0.3834], ["Si", 0.8738, 0.6246, 0.3834], ["Si", 0.0025, 0.2564, 0.3382], ["Si", 0.2529, 0.0001, 0.3368], ["Si", 0.0006, 0.7513, 0.3398], ["Si", 0.2516, 0.5003, 0.3381], ["Si", 0.502, 0.2566, 0.3379], ["Si", 0.7474, 0.9986, 0.3392], ["Si", 0.4993, 0.7532, 0.3379], ["Si", 0.7481, 0.499, 0.3402], ["Si", 0.125, 0.125, 0.2957], ["Si", 0.375, 0.375, 0.2957], ["Si", 0.125, 0.625, 0.2957], ["Si", 0.375, 0.875, 0.2957], ["Si", 0.625, 0.125, 0.2957], ["Si", 0.875, 0.375, 0.2957], ["Si", 0.625, 0.625, 0.2957], ["Si", 0.875, 0.875, 0.2957], ["Si", 0.0, 0.0, 0.2535], ["Si", 0.25, 0.25, 0.2535], ["Si", 0.0, 0.5, 0.2535], ["Si", 0.25, 0.75, 0.2535], ["Si", 0.5, 0.0, 0.2535], ["Si", 0.75, 0.25, 0.2535], ["Si", 0.5, 0.5, 0.2535], ["Si", 0.75, 0.75, 0.2535], ["Si", 0.125, 0.375, 0.2112], ["Si", 0.375, 0.125, 0.2112], ["Si", 0.125, 0.875, 0.2112], ["Si", 0.375, 0.625, 0.2112], ["Si", 0.625, 0.375, 0.2112], ["Si", 0.875, 0.125, 0.2112], ["Si", 0.625, 0.875, 0.2112], ["Si", 0.875, 0.625, 0.2112], ["Si", 0.0, 0.25, 0.169], ["Si", 0.25, 0.0, 0.169], ["Si", 0.0, 0.75, 0.169], ["Si", 0.25, 0.5, 0.169], ["Si", 0.5, 0.25, 0.169], ["Si", 0.75, 0.0, 0.169], ["Si", 0.5, 0.75, 0.169], ["Si", 0.75, 0.5, 0.169], ["Si", 0.125, 0.125, 0.1267], ["Si", 0.375, 0.375, 0.1267], ["Si", 0.125, 0.625, 0.1267], ["Si", 0.375, 0.875, 0.1267], ["Si", 0.625, 0.125, 0.1267], ["Si", 0.875, 0.375, 0.1267], ["Si", 0.625, 0.625, 0.1267], ["Si", 0.875, 0.875, 0.1267], ["Si", 0.0014, 0.0004, 0.0823], ["Si", 0.252, 0.2449, 0.0821], ["Si", 0.0085, 0.4911, 0.0869], ["Si", 0.2492, 0.7515, 0.0839], ["Si", 0.5025, 0.9941, 0.0838], ["Si", 0.7535, 0.2473, 0.0855], ["Si", 0.5016, 0.4985, 0.0839], ["Si", 0.7489, 0.7486, 0.0833], ["Si", 0.1246, 0.3705, 0.0397], ["Si", 0.3794, 0.1153, 0.0403], ["Si", 0.1243, 0.8724, 0.0389], ["Si", 0.3704, 0.6199, 0.042], ["Si", 0.6264, 0.3676, 0.0438], ["Si", 0.878, 0.1308, 0.0402], ["Si", 0.6214, 0.8686, 0.0373], ["Si", 0.882, 0.6147, 0.0481], ["Si", 0.9776, 0.2779, 0.9945], ["Si", 0.2697, 0.9776, 0.9963], ["Si", 0.0176, 0.713, 0.0036], ["Si", 0.2292, 0.5166, 0.9988], ["Si", 0.5239, 0.2266, 0.0004], ["Si", 0.73, 0.0254, 0.0014], ["Si", 0.4646, 0.7581, 0.9965], ["Si", 0.773, 0.4785, 0.0068], ["O", 0.6114, 0.817, 0.746], ["O", 0.4834, 0.6366, 0.7911], ["Al", 0.8408, 0.8414, 0.9373], ["O", 0.5596, 0.3886, 0.7207], ["Ta", 0.6818, 0.2134, 0.5156], ["Al", 0.7581, 0.1149, 0.69], ["O", 0.7663, 0.3133, 0.5571], ["O", 0.1259, 0.6206, 0.9866], ["O", 0.7719, 0.7946, 0.4642], ["O", 0.896, 0.4865, 0.6267], ["Al", 0.2572, 0.0439, 0.5791], ["Al", 0.4836, 0.5069, 0.752], ["Al", 0.9625, 0.7394, 0.5743], ["O", 0.2057, 0.0107, 0.7699], ["O", 0.3417, 0.6843, 0.8658], ["Al", 0.8571, 0.5968, 0.7359], ["O", 0.2231, 0.0543, 0.9568], ["Ta", 0.7449, 0.0931, 0.8292], ["Ta", 0.7455, 0.2112, 0.606], ["Al", 0.7312, 0.8791, 0.6245], ["O", 0.9279, 0.8774, 0.8936], ["Ta", 0.7687, 0.4437, 0.8525], ["O", 0.4714, 0.288, 0.9587], ["Al", 0.9475, 0.8626, 0.7898], ["Al", 0.3327, 0.6893, 0.6757], ["Al", 0.8766, 0.8615, 0.699], ["O", 0.7955, 0.9743, 0.9603], ["Ta", 0.449, 0.785, 0.5959], ["O", 0.2057, 0.5681, 0.7949], ["O", 0.2291, 0.5694, 0.535], ["O", 0.9064, 0.1889, 0.6948], ["O", 0.2185, 0.5663, 0.6966], ["O", 0.7508, 0.0468, 0.6378], ["Al", 0.2279, 0.2089, 0.7131], ["O", 0.1222, 0.642, 0.431], ["O", 0.1537, 0.4823, 0.6216], ["O", 0.9024, 0.6854, 0.6919], ["O", 0.3445, 0.9179, 0.5915], ["Al", 0.0815, 0.4992, 0.5207], ["O", 0.7508, 0.2711, 0.8419], ["O", 0.2028, 0.8242, 0.9087], ["O", 0.8409, 0.4356, 0.714], ["O", 0.0162, 0.5956, 0.5599], ["Al", 0.6902, 0.4328, 0.6888], ["O", 0.6928, 0.2996, 0.6534], ["O", 0.1772, 0.3468, 0.8263], ["Ta", 0.0548, 0.4474, 0.8055], ["Ta", 0.3509, 0.321, 0.8381], ["Al", 0.2025, 0.4121, 0.6714], ["O", 0.9347, 0.7469, 0.9641], ["O", 0.9702, 0.94, 0.6591], ["O", 0.1061, 0.2786, 0.6455], ["O", 0.3967, 0.1575, 0.8274], ["O", 0.4783, 0.7676, 0.6581], ["Ta", 0.8507, 0.917, 0.4931], ["Al", 0.6367, 0.6325, 0.9331], ["O", 0.0013, 0.8759, 0.7383], ["Al", 0.3668, 0.3599, 0.9277], ["O", 0.8368, 0.7487, 0.6083], ["Ta", 0.6612, 0.7114, 0.7887], ["O", 0.8698, 0.382, 0.9833], ["O", 0.8739, 0.9978, 0.8099], ["O", 0.1218, 0.3394, 0.7191], ["O", 0.1466, 0.0781, 0.6965], ["Al", 0.1835, 0.6179, 0.5887], ["O", 0.9286, 0.8546, 0.5391], ["O", 0.6253, 0.06, 0.7905], ["O", 0.4502, 0.6143, 0.711], ["O", 0.6444, 0.8017, 0.8357], ["O", 0.6075, 0.8528, 0.5923], ["Ta", 0.0856, 0.9028, 0.8773], ["O", 0.7525, 0.0491, 0.5073], ["O", 0.7025, 0.774, 0.917], ["O", 0.0728, 0.8331, 0.8232], ["O", 0.4387, 0.7009, 0.546], ["O", 0.4137, 0.4047, 0.7903], ["O", 0.6011, 0.1383, 0.7084], ["O", 0.435, 0.5266, 0.4728], ["O", 0.7746, 0.9842, 0.722], ["O", 0.9608, 0.3293, 0.7793], ["Al", 0.3808, 0.1669, 0.4958], ["O", 0.7105, 0.5324, 0.8093], ["O", 0.6908, 0.0187, 0.8755], ["Al", 0.9559, 0.3194, 0.7237], ["O", 0.6967, 0.5665, 0.9756], ["O", 0.0095, 0.484, 0.4736], ["O", 0.2663, 0.2632, 0.8989], ["O", 0.3338, 0.306, 0.6813], ["O", 0.2882, 0.4698, 0.9556], ["O", 0.627, 0.1253, 0.986], ["O", 0.9258, 0.2053, 0.6106], ["Al", 0.0333, 0.1194, 0.6546], ["O", 0.676, 0.5712, 0.6591], ["Ta", 0.3291, 0.7081, 0.8105], ["O", 0.9736, 0.9727, 0.4599], ["O", 0.84, 0.7351, 0.7786], ["Ta", 0.3657, 0.0326, 0.7844], ["O", 0.3167, 0.6628, 0.6192], ["O", 0.2992, 0.7483, 0.4702], ["O", 0.0604, 0.3621, 0.5503], ["Ta", 0.0122, 0.3753, 0.6045], ["O", 0.5216, 0.2478, 0.5081], ["O", 0.4351, 0.035, 0.4686], ["Al", 0.6133, 0.9862, 0.7395], ["O", 0.1075, 0.0705, 0.88], ["O", 0.721, 0.8108, 0.6735], ["O", 0.3587, 0.8576, 0.9764], ["O", 0.2273, 0.7652, 0.7551], ["O", 0.4666, 0.8914, 0.8958], ["O", 0.3699, 0.8748, 0.8133], ["O", 0.4497, 0.9724, 0.7396], ["Al", 0.1622, 0.9104, 0.7274], ["Al", 0.1158, 0.8847, 0.6388], ["Al", 0.3556, 0.6332, 0.5039], ["Al", 0.6158, 0.8765, 0.8846], ["O", 0.1364, 0.0338, 0.6142], ["O", 0.6881, 0.5202, 0.8945], ["O", 0.0403, 0.2336, 0.9513], ["O", 0.6274, 0.1244, 0.4333], ["O", 0.6368, 0.1304, 0.5719], ["O", 0.9417, 0.4825, 0.8489], ["O", 0.6842, 0.6018, 0.7351], ["O", 0.6227, 0.6284, 0.4372], ["O", 0.1254, 0.1329, 0.4328], ["O", 0.4837, 0.6908, 0.9478], ["Al", 0.5975, 0.7002, 0.6925], ["O", 0.2137, 0.8309, 0.6793], ["O", 0.3008, 0.2676, 0.4635], ["O", 0.2994, 0.1349, 0.5409], ["O", 0.7652, 0.2789, 0.4682], ["O", 0.4381, 0.4034, 0.8785], ["O", 0.0085, 0.5639, 0.758], ["Al", 0.3628, 0.789, 0.9149], ["Al", 0.8254, 0.6265, 0.6456], ["Al", 0.1574, 0.6235, 0.7438], ["O", 0.1013, 0.7663, 0.6018], ["Al", 0.1584, 0.1621, 0.923], ["Al", 0.4746, 0.2504, 0.7114], ["O", 0.3591, 0.1881, 0.7452]]}, "definitions": "The barrier for holes is the channel's valence edge less the insulator's, and that for electrons is the insulator's conduction edge less the channel's. By our own rule, the glass's valence edge passes over one filled level for every 20 anions, which in oxides usually puts it 0.2 to 0.7 eV under the highest, and with nitrogen can put it further. Its conduction edge passes over up to as many empty levels that are spread over fewer than ten atoms.", "run_times": ["r²SCAN and HSE06 on the channel's crystal in our DFT code (8 atoms): 26 s on 16 vCPUs (Intel Xeon).", "melt, quench and vibrations of the glass with PET-MAD, 6 runs (112 atoms): 2,034 to 2,178 s each on 4 vCPUs (AMD EPYC).", "r²SCAN relaxation of the glass in our DFT code, 6 runs (112 atoms): 104 to 454 s each on 16 vCPUs (AMD EPYC, Intel Xeon).", "levels of the glass in our DFT code, once with HSE06 and twice with dielectric-dependent PBE0, 6 runs (112 atoms): 170 to 621 s each on 16 vCPUs (AMD EPYC, Intel Xeon).", "melt and quench of the insulator on the channel with PET-MAD, 10 runs (227 atoms): 922 to 2,918 s each on 16 vCPUs (AMD EPYC).", "r²SCAN relaxation of the stack in our DFT code, 10 runs (227 atoms): 101 to 297 s each on 16 vCPUs (AMD EPYC, Intel Xeon)."]}